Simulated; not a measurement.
{"formula": "MnFe", "space_group": "P4/nmm", "property": "magnetic ground state among collinear orders", "method": {"name": "r²SCAN", "program": "dft", "known_error": "On metals of V to Ni other than oxides and halides in our tests, it told rightly whether a magnet has a net moment or is an antiferromagnet in 82 of 96, made strong magnets' net moments 14% too large on average, and gave moments to 13 of 22 that have no magnetic order. Its competing phases and elements may have used any of our builds. Put on one zero, their energies agreed within 0.13 meV per atom in nine of ten, but about one magnetic run in fifty ended in another state."}, "notes": ["The moments are spins alone, and a site's is that within a sphere whose radius is about 0.4 of its atom's shortest bond.", "r²SCAN puts the magnetic metals Cr, Fe and Co too low in energy beside many of their compounds, so one that has been made can seem unstable, most of all where that element is among its competing phases.", "Plain r²SCAN's moments in the antiferromagnetic metals that we tested were about right where the measured ones are large, but 1 to 2 μB too high where those are about 2 μB or less. Plain r²SCAN also gives moments, small or large, to many metals that have no magnetic order.", "r²SCAN's large moments on Mn made several metals' volumes over 5% too large in our tests."], "caution": "Some of these results are doubtful; see the notes after them.", "values": {"magnetic_order": "antiferromagnetic", "kind_of_order_is_decided_in_this_method": true, "net_moment_μB_per_formula_unit": 0.0, "site_moments_μB": {"Mn": [3.49, -3.49], "Fe": [2.98, -2.98]}, "list_of_orders": [{"order": "the ground state's order (spins opposed in none of the Fe–Fe pairs at 2.58 Å, none of the Fe–Mn pairs at 2.62 Å and half of the Mn–Mn pairs at 2.69 Å)", "energy_meV_per_magnetic_atom": -132}, {"order": "spins opposed in all of the Fe–Fe pairs at 2.58 Å, none of the Fe–Mn pairs at 2.62 Å and half of the Mn–Mn pairs at 2.69 Å", "energy_meV_per_magnetic_atom": -86}, {"order": "Fe opposed to Mn (spins opposed in none of the Fe–Fe pairs at 2.58 Å, all of the Fe–Mn pairs at 2.62 Å and none of the Mn–Mn pairs at 2.69 Å)", "energy_meV_per_magnetic_atom": -20}, {"order": "parallel spins", "energy_meV_per_magnetic_atom": 0}]}, "structure": {"origin_choice": 2, "cell": {"a": 2.69, "c": 7.257}, "sites": [["Mn", "2c", 0.25, 0.25, 0.1312], ["Fe", "2c", 0.25, 0.25, 0.6197]], "relaxed_in": "r²SCAN", "starting_structure": "a calculated one from the Alexandria database"}, "ground_state": {"method": "r²SCAN", "program": "dft", "energy_above_hull_meV_per_atom": 82}, "notes_on_the_results": {"notes": ["By their coarse meshes of k-points, the list's energies can be several meV off.", "Spins are parallel out to 2.62 Å, and opposed in half of the Mn–Mn pairs at 2.69 Å and in none of the Fe–Mn pairs at 3.54 Å.", "This is the lowest state found from 30 collinear starts. The list's distances and energies, per Mn or Fe atom, are from rougher runs with fewer k-points, on one structure close to the final one. With the two compared states relaxed and with the full k-points, this state lies 105 meV per Mn or Fe atom below parallel spins. The list leaves out further states, from +59 up."]}}